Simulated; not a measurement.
{"material": "C49-TiSi₂ on AlGaAs₂(110)", "family": "semiconductors under one contact", "design": {"semiconductor": "AlGaAs2", "face": "(110)", "contact": "C49-TiSi2"}, "name": "C49-TiSi₂ on AlGaAs₂(110)", "semiconductor": "AlGaAs2", "semiconductor_face": "(110)", "contact": "C49-TiSi2", "contact_structure": "C49", "contact_space_group": "Cmcm", "spin": "none, so any magnetic order is left out", "terminating_element": null, "segregated_element": null, "method": "Periodic cells of alternating semiconductor and contact, each with two interfaces and its own orientation of the contact, which takes the strain. The learned potential PET-MAD chose each cell's endings and arrangement. Our DFT code then relaxed all but the semiconductor's middle in r²SCAN (PAW, 480 eV). A barrier joins r²SCAN's Fermi level to the bulk's HSE06 band edges through the electrostatic potential in that middle, with spin–orbit coupling in the valence edge. It and the interface energy are means of the cell's two interfaces. The interface energy is against the bulk semiconductor and the strained contact, whose strain energy is the learned potential's, at the chemical potentials given, which are in the middle of any range that is left free, and against the pure element for any added atoms. That with no reservoir has each cell at the potentials that favour it least, of those that the two crystals allow with the difference between the two mixed elements held as given. A relaxation has settled once its forces are under 0.12 eV/Å and the next step promises under 0.03 eV, or once they are under 0.35 eV/Å and two steps have gained under 0.03 eV.", "check_against_measurements": {"summary": "The calculated electron barriers were compared with 84 published values, for cleanly laid metals and a few silicides on 16 semiconductors, and their difference between two semiconductors under one contact was 0.42 eV off (root mean square), or 0.38 eV without two partly finished cases. Diamond, SiC, GaN and ZnO were then set aside, as their barriers had been 0.6 to 1.2 eV off in separate checks of changing the contact, and on the other eleven it was 0.30 eV off, against 0.58 eV for predicting none, with barriers that were 0.16 eV too low on average, and nearly 0.4 eV on ZnS, ZnTe and CdTe. The difference between two contacts on one III–V crystal was worse than predicting none, and so was that between two nitrides or other such compounds on Si or Ge. On Ge, counting a later comparison, six of the seven contacts that were calculated under 0.35 eV measure 0.49 to 0.60. The ordered alloys, InAs, GaSb, AlSb, AlP, BP, BAs, BeTe, CdSe, the polar faces of CdS, compound contacts on any of these but Si and Ge, hole barriers, interface energies and the effect of changing the face are unchecked.", "properties": {"electron barrier": {"bar": "missed, with an error in a change of 0.42 eV, against a bar of 0.40 and 1.50 for predicting no change, once two partly finished cases are counted", "least_change_taken_as_resolved": "0.45 eV"}}, "failed": {"a barrier's change between two contacts on one III–V crystal": "an error in a change of 0.22 eV, against a bar of 0.40 and 0.17 for predicting no change", "a barrier's change between two nitrides or other such compounds on Si or Ge": "an error in a change of 0.36 eV, against a bar of 0.40 and 0.26 for predicting no change"}}, "notes": ["arsenic's chemical potential is against its layers as r²SCAN relaxed them, which lie much further apart than in grey arsenic", "every interface is clean and at 0 K; the search lets the outer 3 to 4 Å of each crystal mix, which for a reactive metal can take up most or all of the contact, as that may be only 11 Å thick", "the search is short and can miss the lowest arrangement, and the barriers have no image lowering or band bending", "the k-mesh is shifted to leave out the zone's centre, so states at a band's very edge aren't sampled; a negative barrier means that the Fermi level lies in the band, and its size is rough", "VASP supplied the band edges' small steps from the k-mesh to the true extrema, and the spin–orbit shift", "the two mixed elements' chemical potentials differ as the energies of formation of AlAs and GaAs do, or as nearly as the contact allows", "AlGaAs₂ is an ordered crystal, which stands for the alloy with equal parts", "a parent compound's calculated gap is 0.2 to 0.4 eV too narrow, so this crystal's is probably narrower than the real alloy's"], "electron_barrier_eV": 0.64, "hole_barrier_eV": 1.1, "hse06_band_gap_eV": 1.74, "interface_energy_J_per_m2": 1.29, "interface_energy_with_no_reservoir_J_per_m2": 1.64, "values_are": "means over the cells", "cells_without_a_result": 0, "barrier_standard_error_eV": 0.1, "barrier_standard_error_is": "from the 0.14 eV by which such a contact's cells usually scatter", "chemical_potentials_against_the_elements_eV": {"Al": -0.79, "Ga": -0.45, "As": -0.45, "Ti": -0.83, "Si": -0.41}, "cells": [{"contact_face": "(001)", "contact_strains_percent": [2.1, -6.5], "area_angstrom2": 45.5, "formula": "Al14As26Ga12Si34Ti20", "electron_barrier_eV": 0.59, "hole_barrier_eV": 1.15, "interface_energy_J_per_m2": 1.25, "k_mesh": [4, 4, 1], "largest_force_eV_per_angstrom": 0.107, "relaxation_settled": true, "thickest_mixed_layer_angstrom": 0.0, "contact_atoms": 54, "contact_atoms_over_3.6_angstrom_from_the_semiconductors": 42, "structure_from_the_learned_potential": {"lattice_angstrom": [[4.015, 5.667, 0.0], [-4.015, 5.667, 0.0], [-0.028, -0.008, 42.989]], "species": ["Ti", "Si", "Ti", "Si", "Si", "Si", "Si", "Ti", "Si", "Ti", "Si", "Ti", "As", "Al", "Al", "As", "As", "As", "Ga", "Ga", "Al", "Al", "As", "As", "Ga", "As", "Ga", "As", "Al", "Al", "As", "As", "Ga", "As", "Ga", "As", "Al", "Al", "As", "As", "Ga", "As", "Ga", "As", "Al", "Al", "As", "As", "Ga", "As", "Ga", "As", "As", "As", "Al", "Al", "Ga", "Ga", "As", "As", "Al", "As", "Al", "As", "Ti", "Si", "Ti", "Si", "Ti", "Si", "Si", "Si", "Ti", "Si", "Si", "Ti", "Ti", "Ti", "Si", "Si", "Si", "Si", "Ti", "Ti", "Si", "Si", "Si", "Si", "Ti", "Ti", "Si", "Si", "Si", "Si", "Ti", "Ti", "Si", "Si", "Si", "Si", "Ti", "Ti", "Si", "Si", "Si", "Si"], "cartesian_positions_angstrom": [[0.025, 1.423, -16.264], [1.504, 6.888, -16.145], [1.989, 4.183, -16.136], [-1.385, 7.066, -16.118], [-0.481, 4.128, -16.101], [0.462, 10.071, -15.939], [-1.452, 2.66, -14.497], [0.033, 8.092, -14.33], [-2.633, 7.784, -14.248], [-1.914, 5.247, -14.262], [0.615, 5.484, -14.2], [3.147, 5.861, -14.08], [0.099, 10.0, -12.191], [2.026, 8.381, -12.065], [-1.995, 8.597, -12.035], [-0.078, 4.293, -12.055], [-2.008, 7.127, -10.062], [2.017, 7.033, -10.038], [-0.028, 5.682, -10.027], [0.038, 11.313, -10.017], [2.02, 8.487, -8.024], [-2.018, 8.504, -8.016], [0.01, 9.887, -8.036], [-0.008, 4.248, -8.04], [4.015, 5.667, -6.022], [-2.007, 7.089, -6.022], [0.0, 5.667, -6.022], [2.007, 7.089, -6.022], [2.007, 2.833, -4.015], [2.007, 8.5, -4.015], [0.0, 9.911, -4.015], [0.0, 4.245, -4.015], [4.015, 5.667, -2.007], [-2.007, 7.089, -2.007], [0.0, 5.667, -2.007], [2.007, 7.089, -2.007], [-2.007, 8.5, 0.0], [2.007, 8.5, 0.0], [0.0, 9.911, 0.0], [0.0, 4.245, 0.0], [4.015, 5.667, 2.007], [-2.007, 7.089, 2.007], [0.0, 5.667, 2.007], [2.007, 7.089, 2.007], [-2.007, 8.5, 4.015], [2.007, 8.5, 4.015], [0.0, 9.911, 4.015], [0.0, 4.245, 4.015], [4.015, 5.667, 6.022], [-2.007, 7.089, 6.022], [0.0, 5.667, 6.022], [2.007, 7.089, 6.022], [0.003, 9.886, 8.037], [-0.013, 4.246, 8.039], [-2.025, 8.503, 8.015], [2.014, 8.487, 8.022], [0.027, 11.31, 10.019], [-0.039, 5.678, 10.028], [2.005, 7.03, 10.034], [-2.02, 7.122, 10.059], [-2.013, 8.589, 12.033], [-0.093, 4.293, 12.057], [2.011, 8.381, 12.058], [0.084, 9.992, 12.193], [3.129, 5.85, 14.077], [0.591, 5.483, 14.2], [-1.945, 5.239, 14.256], [-2.663, 7.776, 14.246], [0.003, 8.087, 14.329], [-1.479, 2.647, 14.496], [0.436, 10.064, 15.94], [-0.51, 4.122, 16.1], [1.962, 4.18, 16.132], [-1.413, 7.059, 16.117], [1.472, 6.882, 16.147], [-0.004, 1.414, 16.261], [-2.007, 5.308, 17.886], [0.012, 8.179, 17.902], [1.427, 2.489, 17.93], [3.412, 5.262, 17.927], [0.514, 5.484, 17.929], [-1.51, 2.687, 17.916], [1.967, 4.248, 19.727], [-0.037, 1.416, 19.695], [-1.427, 7.092, 19.698], [0.58, 9.928, 19.707], [-0.55, 4.091, 19.708], [1.461, 6.93, 19.701], [-1.999, 5.329, 21.492], [0.008, 8.156, 21.492], [1.408, 2.46, 21.494], [3.421, 5.314, 21.493], [0.51, 5.504, 21.495], [-1.492, 2.659, 21.495], [1.967, 4.248, 23.259], [-0.036, 1.416, 23.29], [-1.427, 7.091, 23.289], [0.58, 9.928, 23.281], [-0.55, 4.091, 23.283], [1.461, 6.93, 23.29], [-2.007, 5.308, 25.1], [0.013, 8.177, 25.084], [1.428, 2.489, 25.056], [3.412, 5.261, 25.061], [0.516, 5.484, 25.061], [-1.51, 2.686, 25.073]]}, "structure_relaxed_in_r2scan": {"lattice_angstrom": [[4.015, 5.667, 0.0], [-4.015, 5.667, 0.0], [-0.048, 0.007, 43.024]], "species": ["Ti", "Si", "Ti", "Si", "Si", "Si", "Si", "Ti", "Si", "Ti", "Si", "Ti", "As", "Al", "Al", "As", "As", "As", "Ga", "Ga", "Al", "Al", "As", "As", "Ga", "As", "Ga", "As", "Al", "Al", "As", "As", "Ga", "As", "Ga", "As", "Al", "Al", "As", "As", "Ga", "As", "Ga", "As", "Al", "Al", "As", "As", "Ga", "As", "Ga", "As", "As", "As", "Al", "Al", "Ga", "Ga", "As", "As", "Al", "As", "Al", "As", "Ti", "Si", "Ti", "Si", "Ti", "Si", "Si", "Si", "Ti", "Si", "Si", "Ti", "Ti", "Ti", "Si", "Si", "Si", "Si", "Ti", "Ti", "Si", "Si", "Si", "Si", "Ti", "Ti", "Si", "Si", "Si", "Si", "Ti", "Ti", "Si", "Si", "Si", "Si", "Ti", "Ti", "Si", "Si", "Si", "Si"], "cartesian_positions_angstrom": [[0.065, 1.396, -16.252], [1.518, 6.87, -16.099], [2.009, 4.161, -16.137], [-1.347, 7.058, -16.095], [-0.453, 4.13, -16.085], [0.471, 10.075, -15.94], [-1.428, 2.667, -14.495], [0.085, 8.114, -14.313], [-2.574, 7.785, -14.245], [-1.896, 5.203, -14.243], [0.624, 5.472, -14.223], [3.138, 5.883, -14.085], [0.112, 9.996, -12.183], [2.047, 8.31, -12.066], [-2.054, 8.685, -12.068], [-0.174, 4.306, -12.011], [-2.037, 7.175, -10.081], [1.999, 7.012, -10.008], [-0.069, 5.704, -10.022], [0.038, 11.312, -10.027], [2.016, 8.481, -8.035], [-2.033, 8.515, -8.033], [0.007, 9.894, -8.025], [-0.027, 4.265, -8.024], [4.015, 5.667, -6.022], [-2.007, 7.089, -6.022], [0.0, 5.667, -6.022], [2.007, 7.089, -6.022], [2.007, 2.833, -4.015], [2.007, 8.5, -4.015], [0.0, 9.911, -4.015], [0.0, 4.245, -4.015], [4.015, 5.667, -2.007], [-2.007, 7.089, -2.007], [0.0, 5.667, -2.007], [2.007, 7.089, -2.007], [-2.007, 8.5, 0.0], [2.007, 8.5, 0.0], [0.0, 9.911, 0.0], [0.0, 4.245, 0.0], [4.015, 5.667, 2.007], [-2.007, 7.089, 2.007], [0.0, 5.667, 2.007], [2.007, 7.089, 2.007], [-2.007, 8.5, 4.015], [2.007, 8.5, 4.015], [0.0, 9.911, 4.015], [0.0, 4.245, 4.015], [4.015, 5.667, 6.022], [-2.007, 7.089, 6.022], [0.0, 5.667, 6.022], [2.007, 7.089, 6.022], [-0.0, 9.893, 8.023], [-0.034, 4.263, 8.021], [-2.04, 8.515, 8.03], [2.009, 8.482, 8.033], [0.024, 11.31, 10.023], [-0.08, 5.704, 10.017], [1.986, 7.012, 10.004], [-2.05, 7.172, 10.074], [-2.069, 8.678, 12.06], [-0.187, 4.304, 12.003], [2.028, 8.312, 12.06], [0.091, 9.996, 12.178], [3.105, 5.885, 14.072], [0.588, 5.474, 14.209], [-1.933, 5.204, 14.232], [-2.611, 7.786, 14.234], [0.048, 8.114, 14.303], [-1.463, 2.667, 14.487], [0.432, 10.075, 15.928], [-0.492, 4.133, 16.074], [1.97, 4.163, 16.124], [-1.385, 7.058, 16.084], [1.479, 6.871, 16.087], [0.026, 1.397, 16.24], [-2.002, 5.325, 17.875], [0.028, 8.186, 17.882], [1.43, 2.465, 17.93], [3.422, 5.255, 17.912], [0.536, 5.476, 17.892], [-1.485, 2.675, 17.896], [1.981, 4.228, 19.724], [-0.026, 1.39, 19.713], [-1.408, 7.104, 19.694], [0.59, 9.932, 19.701], [-0.54, 4.086, 19.7], [1.472, 6.923, 19.691], [-1.998, 5.337, 21.504], [0.012, 8.172, 21.504], [1.418, 2.447, 21.504], [3.424, 5.292, 21.504], [0.519, 5.492, 21.504], [-1.49, 2.651, 21.504], [1.978, 4.229, 23.285], [-0.029, 1.392, 23.295], [-1.411, 7.106, 23.315], [0.587, 9.934, 23.308], [-0.542, 4.088, 23.308], [1.469, 6.925, 23.318], [-2.007, 5.329, 25.135], [0.022, 8.19, 25.128], [1.425, 2.468, 25.079], [3.417, 5.258, 25.096], [0.53, 5.479, 25.116], [-1.49, 2.679, 25.112]]}}, {"contact_face": "(001)", "contact_strains_percent": [2.5, -6.9], "area_angstrom2": 91.0, "formula": "Al28As62Ga32Si59Ti32", "electron_barrier_eV": 0.69, "hole_barrier_eV": 1.04, "interface_energy_J_per_m2": 1.34, "rough_electron_barriers_at_the_semiconductors_upper_and_lower_faces_from_the_field_in_its_middle_eV": [0.78, 0.61], "k_mesh": [4, 2, 1], "largest_force_eV_per_angstrom": 0.105, "relaxation_settled": true, "thickest_mixed_layer_angstrom": 0.2, "contact_atoms": 91, "contact_atoms_over_3.6_angstrom_from_the_semiconductors": 62, "structure_from_the_learned_potential": {"lattice_angstrom": [[4.015, 5.667, 0.0], [-12.044, 5.667, 0.0], [-1.708, 2.864, 44.936]], "species": ["Ti", "Si", "Si", "Ti", "Si", "Ti", "Ti", "Si", "Si", "Si", "Si", "Si", "Ti", "Ti", "As", "Ti", "Si", "Ti", "Si", "Si", "Si", "Si", "Si", "Ga", "As", "As", "As", "Ga", "As", "Ga", "Ga", "Al", "As", "Al", "Al", "Al", "As", "As", "As", "As", "As", "As", "As", "Ga", "Ga", "Ga", "Ga", "Al", "Al", "Al", "Al", "As", "As", "As", "As", "Ga", "As", "Ga", "As", "Ga", "As", "Ga", "As", "Al", "Al", "Al", "Al", "As", "As", "As", "As", "Ga", "As", "Ga", "As", "Ga", "As", "Ga", "As", "Al", "Al", "Al", "Al", "As", "As", "As", "As", "Ga", "As", "Ga", "As", "Ga", "As", "Ga", "As", "Al", "Al", "Al", "Al", "As", "As", "As", "As", "Ga", "As", "Ga", "As", "Ga", "As", "Ga", "As", "As", "As", "As", "As", "Al", "Al", "Al", "Al", "Ga", "Ga", "Ga", "Ga", "As", "As", "As", "As", "As", "As", "Al", "As", "Al", "As", "Al", "Al", "Ga", "As", "Ga", "Ga", "As", "As", "As", "Ga", "As", "Si", "Si", "Si", "Ti", "Ti", "Si", "Ti", "Si", "Ti", "Si", "Si", "Si", "Si", "Ti", "Si", "Si", "Si", "Ti", "Si", "Ti", "Ti", "Ti", "Ti", "Ti", "Ti", "Si", "Si", "Si", "Si", "Si", "Si", "Si", "Si", "Ti", "Ti", "Ti", "Ti", "Si", "Si", "Si", "Si", "Si", "Si", "Si", "Si", "Ti", "Ti", "Ti", "Ti", "Si", "Si", "Si", "Si", "Si", "Si", "Si", "Si", "Ti", "Ti", "Ti", "Ti", "Si", "Si", "Si", "Si", "Si", "Si", "Si", "Si"], "cartesian_positions_angstrom": [[-2.442, 4.762, -18.092], [-7.662, 4.89, -18.027], [-4.736, 3.43, -18.006], [0.566, 3.372, -17.988], [-0.21, 5.918, -17.971], [-5.364, 6.216, -17.995], [-8.383, 7.651, -17.986], [2.883, 4.609, -17.968], [-6.167, 8.865, -17.964], [-3.03, 7.389, -17.947], [-1.752, 2.102, -17.918], [-10.673, 6.415, -17.886], [-9.399, 5.036, -16.233], [-6.448, 3.611, -16.208], [-4.672, 8.111, -16.198], [-3.639, 2.002, -16.19], [1.283, 5.153, -16.185], [-0.464, 0.815, -16.186], [-7.747, 9.491, -16.167], [-7.097, 6.284, -16.146], [-10.033, 8.168, -16.065], [-4.041, 4.698, -16.095], [-1.343, 3.655, -15.977], [-0.424, 5.387, -14.381], [-1.936, 2.021, -14.327], [-1.935, 7.384, -14.279], [-10.244, 6.797, -14.156], [-8.314, 10.843, -14.061], [-6.138, 7.049, -13.93], [-3.972, 5.83, -13.973], [-7.944, 5.331, -13.955], [-10.145, 8.362, -12.12], [0.079, 4.361, -12.158], [-1.884, 8.502, -12.079], [-1.924, 2.992, -12.058], [-6.064, 8.443, -11.965], [-3.949, 4.336, -12.023], [-8.126, 9.754, -11.957], [-8.025, 4.098, -11.904], [-1.982, 1.479, -10.105], [-10.08, 7.023, -10.072], [-1.96, 7.101, -10.065], [-6.039, 7.042, -9.984], [0.048, 5.7, -10.069], [-8.091, 11.311, -10.008], [-3.979, 5.688, -9.994], [-8.041, 5.63, -9.979], [-10.058, 8.473, -8.046], [-1.988, 2.842, -8.036], [-1.984, 8.497, -8.033], [-6.037, 8.495, -8.01], [0.019, 4.258, -8.066], [-8.056, 9.887, -8.026], [-3.996, 4.244, -8.021], [-8.034, 4.213, -8.001], [-8.029, 5.667, -6.022], [-6.022, 7.089, -6.022], [-4.015, 5.667, -6.022], [-2.007, 7.089, -6.022], [4.015, 5.667, -6.022], [-10.037, 7.089, -6.022], [0.0, 5.667, -6.022], [-2.007, 1.422, -6.022], [-6.022, 8.5, -4.015], [-6.022, 2.833, -4.015], [2.007, 2.833, -4.015], [-2.007, 2.833, -4.015], [-8.029, 4.245, -4.015], [-4.015, 4.245, -4.015], [-8.029, 9.911, -4.015], [0.0, 4.245, -4.015], [-8.029, 5.667, -2.007], [-6.022, 7.089, -2.007], [-4.015, 5.667, -2.007], [-2.007, 7.089, -2.007], [4.015, 5.667, -2.007], [-10.037, 7.089, -2.007], [0.0, 5.667, -2.007], [-2.007, 1.422, -2.007], [-6.022, 8.5, 0.0], [-6.022, 2.833, 0.0], [-10.037, 8.5, 0.0], [-2.007, 2.833, 0.0], [-8.029, 4.245, 0.0], [-4.015, 4.245, 0.0], [-8.029, 9.911, 0.0], [0.0, 4.245, 0.0], [-8.029, 5.667, 2.007], [-6.022, 7.089, 2.007], [-4.015, 5.667, 2.007], [-2.007, 7.089, 2.007], [4.015, 5.667, 2.007], [-10.037, 7.089, 2.007], [0.0, 5.667, 2.007], [-2.007, 1.422, 2.007], [-6.022, 8.5, 4.015], [-6.022, 2.833, 4.015], [-10.037, 8.5, 4.015], [-2.007, 2.833, 4.015], [-8.029, 4.245, 4.015], [-4.015, 4.245, 4.015], [-8.029, 9.911, 4.015], [0.0, 4.245, 4.015], [-8.029, 5.667, 6.022], [-6.022, 7.089, 6.022], [-4.015, 5.667, 6.022], [-2.007, 7.089, 6.022], [4.015, 5.667, 6.022], [-10.037, 7.089, 6.022], [0.0, 5.667, 6.022], [-2.007, 1.422, 6.022], [-0.019, 4.222, 8.015], [-8.03, 4.236, 8.026], [-8.034, 9.903, 8.031], [-4.005, 4.247, 8.042], [-10.041, 8.498, 8.017], [-2.004, 8.51, 8.026], [-6.022, 8.492, 8.033], [-2.022, 2.811, 8.042], [-0.039, 5.63, 10.008], [-8.038, 5.672, 10.014], [-3.989, 5.696, 10.024], [-8.039, 11.312, 10.042], [-10.053, 7.074, 10.01], [-6.014, 7.076, 10.052], [-2.052, 1.377, 10.069], [-1.983, 7.123, 10.077], [-0.05, 4.109, 11.96], [-8.056, 4.275, 12.031], [-2.0, 8.662, 12.001], [-8.033, 9.904, 12.048], [-10.007, 8.474, 12.003], [-3.944, 4.31, 12.094], [-6.042, 8.497, 12.048], [-2.024, 2.702, 12.125], [-0.14, 5.43, 13.967], [-10.094, 6.999, 13.95], [-4.08, 5.825, 13.996], [-8.043, 5.653, 14.071], [2.04, 6.743, 14.088], [-6.165, 7.276, 14.195], [-2.151, 7.604, 14.215], [-7.813, 10.933, 14.316], [-0.203, 3.612, 15.961], [-9.392, 7.868, 16.036], [-3.599, 4.791, 16.096], [-8.855, 4.557, 16.099], [-4.155, 7.61, 16.114], [-7.092, 8.949, 16.148], [-5.812, 3.292, 16.162], [2.11, 4.898, 16.182], [-2.85, 1.808, 16.18], [-1.131, 6.259, 16.225], [-10.507, 5.289, 17.766], [-7.438, 3.855, 17.85], [-5.934, 7.561, 17.85], [-2.924, 6.323, 17.893], [-2.112, 3.62, 17.9], [-1.296, 1.035, 17.897], [0.246, 5.003, 17.912], [-4.427, 2.424, 17.947], [-8.211, 6.454, 17.958], [-8.815, 9.242, 17.961], [0.913, 2.236, 18.0], [-5.17, 4.993, 18.067], [-4.14, 7.683, 19.714], [-7.106, 9.077, 19.758], [1.934, 4.868, 19.753], [-1.102, 6.26, 19.718], [-6.438, 6.322, 19.76], [-9.395, 7.767, 19.75], [-0.363, 3.533, 19.722], [-3.369, 4.892, 19.746], [-8.926, 4.615, 19.669], [-11.858, 6.018, 19.726], [-2.823, 1.758, 19.696], [-5.895, 3.152, 19.744], [-8.169, 6.417, 21.547], [0.876, 2.188, 21.532], [-2.124, 3.574, 21.532], [-5.144, 4.982, 21.519], [-5.865, 7.792, 21.541], [-8.877, 9.223, 21.552], [0.155, 4.966, 21.547], [-2.861, 6.374, 21.532], [-7.436, 3.84, 21.515], [-10.417, 5.258, 21.531], [-1.372, 1.011, 21.544], [-4.39, 2.412, 21.524], [-4.115, 7.673, 23.338], [-7.125, 9.113, 23.334], [1.91, 4.869, 23.361], [-1.103, 6.271, 23.349], [-6.394, 6.297, 23.315], [-9.422, 7.752, 23.337], [-0.384, 3.497, 23.356], [-3.389, 4.882, 23.331], [-8.886, 4.595, 23.336], [-11.872, 6.028, 23.362], [-2.856, 1.778, 23.356], [-5.867, 3.171, 23.323], [-8.156, 6.422, 25.085], [0.878, 2.195, 25.157], [-2.142, 3.602, 25.181], [-5.155, 4.983, 25.127], [-5.895, 7.756, 25.116], [-8.855, 9.216, 25.141], [0.152, 4.953, 25.165], [-2.879, 6.321, 25.141], [-7.404, 3.83, 25.117], [-10.383, 5.256, 25.189], [-1.382, 1.036, 25.15], [-4.422, 2.432, 25.172]]}, "structure_relaxed_in_r2scan": {"lattice_angstrom": [[4.015, 5.667, 0.0], [-12.044, 5.667, 0.0], [-1.716, 2.95, 45.027]], "species": ["Ti", "Si", "Si", "Ti", "Si", "Ti", "Ti", "Si", "Si", "Si", "Si", "Si", "Ti", "Ti", "As", "Ti", "Si", "Ti", "Si", "Si", "Si", "Si", "Si", "Ga", "As", "As", "As", "Ga", "As", "Ga", "Ga", "Al", "As", "Al", "Al", "Al", "As", "As", "As", "As", "As", "As", "As", "Ga", "Ga", "Ga", "Ga", "Al", "Al", "Al", "Al", "As", "As", "As", "As", "Ga", "As", "Ga", "As", "Ga", "As", "Ga", "As", "Al", "Al", "Al", "Al", "As", "As", "As", "As", "Ga", "As", "Ga", "As", "Ga", "As", "Ga", "As", "Al", "Al", "Al", "Al", "As", "As", "As", "As", "Ga", "As", "Ga", "As", "Ga", "As", "Ga", "As", "Al", "Al", "Al", "Al", "As", "As", "As", "As", "Ga", "As", "Ga", "As", "Ga", "As", "Ga", "As", "As", "As", "As", "As", "Al", "Al", "Al", "Al", "Ga", "Ga", "Ga", "Ga", "As", "As", "As", "As", "As", "As", "Al", "As", "Al", "As", "Al", "Al", "Ga", "As", "Ga", "Ga", "As", "As", "As", "Ga", "As", "Si", "Si", "Si", "Ti", "Ti", "Si", "Ti", "Si", "Ti", "Si", "Si", "Si", "Si", "Ti", "Si", "Si", "Si", "Ti", "Si", "Ti", "Ti", "Ti", "Ti", "Ti", "Ti", "Si", "Si", "Si", "Si", "Si", "Si", "Si", "Si", "Ti", "Ti", "Ti", "Ti", "Si", "Si", "Si", "Si", "Si", "Si", "Si", "Si", "Ti", "Ti", "Ti", "Ti", "Si", "Si", "Si", "Si", "Si", "Si", "Si", "Si", "Ti", "Ti", "Ti", "Ti", "Si", "Si", "Si", "Si", "Si", "Si", "Si", "Si"], "cartesian_positions_angstrom": [[-2.428, 4.775, -18.054], [-7.663, 4.935, -18.021], [-4.739, 3.454, -17.996], [0.587, 3.394, -17.98], [-0.199, 5.948, -17.966], [-5.352, 6.23, -17.984], [-8.364, 7.666, -17.971], [2.894, 4.622, -17.966], [-6.141, 8.893, -17.957], [-3.009, 7.424, -17.951], [-1.739, 2.124, -17.912], [-10.689, 6.433, -17.887], [-9.405, 5.068, -16.23], [-6.436, 3.647, -16.199], [-4.628, 8.107, -16.202], [-3.68, 2.019, -16.171], [1.296, 5.132, -16.182], [-0.501, 0.819, -16.177], [-7.692, 9.506, -16.173], [-7.083, 6.306, -16.123], [-10.046, 8.071, -16.106], [-4.029, 4.708, -16.089], [-1.311, 3.628, -15.968], [-0.442, 5.448, -14.425], [-1.969, 2.008, -14.318], [-1.955, 7.449, -14.248], [-10.232, 6.804, -14.12], [-8.278, 10.818, -14.064], [-6.186, 6.982, -13.868], [-3.967, 5.871, -13.978], [-8.024, 5.342, -13.9], [-10.146, 8.4, -12.116], [0.073, 4.394, -12.181], [-1.891, 8.532, -12.055], [-1.932, 3.015, -12.072], [-6.082, 8.424, -11.945], [-3.956, 4.366, -12.015], [-8.116, 9.764, -11.934], [-8.052, 4.073, -11.864], [-1.988, 1.49, -10.106], [-10.083, 7.034, -10.072], [-1.962, 7.112, -10.048], [-6.05, 7.032, -9.961], [0.043, 5.708, -10.082], [-8.093, 11.326, -10.01], [-3.984, 5.702, -9.991], [-8.055, 5.625, -9.982], [-10.062, 8.478, -8.052], [-1.988, 2.845, -8.042], [-1.987, 8.506, -8.029], [-6.043, 8.496, -8.01], [0.016, 4.272, -8.066], [-8.057, 9.9, -8.023], [-3.995, 4.254, -8.016], [-8.041, 4.22, -7.99], [-8.029, 5.667, -6.022], [-6.022, 7.089, -6.022], [-4.015, 5.667, -6.022], [-2.007, 7.089, -6.022], [4.015, 5.667, -6.022], [-10.037, 7.089, -6.022], [0.0, 5.667, -6.022], [-2.007, 1.422, -6.022], [-6.022, 8.5, -4.015], [-6.022, 2.833, -4.015], [2.007, 2.833, -4.015], [-2.007, 2.833, -4.015], [-8.029, 4.245, -4.015], [-4.015, 4.245, -4.015], [-8.029, 9.911, -4.015], [0.0, 4.245, -4.015], [-8.029, 5.667, -2.007], [-6.022, 7.089, -2.007], [-4.015, 5.667, -2.007], [-2.007, 7.089, -2.007], [4.015, 5.667, -2.007], [-10.037, 7.089, -2.007], [0.0, 5.667, -2.007], [-2.007, 1.422, -2.007], [-6.022, 8.5, 0.0], [-6.022, 2.833, 0.0], [-10.037, 8.5, 0.0], [-2.007, 2.833, 0.0], [-8.029, 4.245, 0.0], [-4.015, 4.245, 0.0], [-8.029, 9.911, 0.0], [0.0, 4.245, 0.0], [-8.029, 5.667, 2.007], [-6.022, 7.089, 2.007], [-4.015, 5.667, 2.007], [-2.007, 7.089, 2.007], [4.015, 5.667, 2.007], [-10.037, 7.089, 2.007], [0.0, 5.667, 2.007], [-2.007, 1.422, 2.007], [-6.022, 8.5, 4.015], [-6.022, 2.833, 4.015], [-10.037, 8.5, 4.015], [-2.007, 2.833, 4.015], [-8.029, 4.245, 4.015], [-4.015, 4.245, 4.015], [-8.029, 9.911, 4.015], [0.0, 4.245, 4.015], [-8.029, 5.667, 6.022], [-6.022, 7.089, 6.022], [-4.015, 5.667, 6.022], [-2.007, 7.089, 6.022], [4.015, 5.667, 6.022], [-10.037, 7.089, 6.022], [0.0, 5.667, 6.022], [-2.007, 1.422, 6.022], [-0.004, 4.236, 8.023], [-8.032, 4.262, 8.035], [-8.028, 9.92, 8.04], [-4.013, 4.24, 8.025], [-10.031, 8.5, 8.03], [-2.017, 8.511, 8.015], [-6.019, 8.499, 8.042], [-2.013, 2.82, 8.047], [-0.024, 5.662, 10.017], [-8.029, 5.685, 10.045], [-4.004, 5.665, 10.02], [-8.02, 11.322, 10.069], [-10.042, 7.099, 10.036], [-6.006, 7.094, 10.062], [-2.019, 1.397, 10.067], [-2.005, 7.096, 10.014], [-0.028, 4.194, 12.001], [-8.03, 4.286, 12.051], [-2.022, 8.563, 11.972], [-8.012, 9.936, 12.082], [-10.003, 8.524, 12.034], [-3.995, 4.23, 12.025], [-6.013, 8.514, 12.079], [-2.009, 2.768, 12.1], [-0.048, 5.624, 13.953], [-10.083, 7.046, 13.964], [-4.028, 5.72, 13.959], [-7.997, 5.711, 14.092], [2.108, 6.908, 14.128], [-6.057, 7.266, 14.209], [-2.137, 7.229, 13.987], [-7.786, 10.972, 14.376], [-0.286, 3.77, 15.959], [-9.347, 8.023, 16.014], [-3.745, 4.643, 16.094], [-8.824, 4.664, 16.155], [-4.099, 7.766, 16.155], [-7.02, 9.004, 16.16], [-5.832, 3.3, 16.257], [2.101, 4.987, 16.23], [-2.954, 2.072, 16.151], [-1.124, 6.418, 16.297], [-10.493, 5.382, 17.798], [-7.428, 3.962, 17.936], [-5.884, 7.678, 17.922], [-2.934, 6.352, 17.903], [-2.137, 3.732, 17.954], [-1.326, 1.152, 17.884], [0.216, 5.12, 17.949], [-4.432, 2.538, 18.078], [-8.195, 6.578, 17.97], [-8.782, 9.336, 17.973], [0.903, 2.376, 17.985], [-5.187, 5.094, 18.144], [-4.125, 7.772, 19.792], [-7.097, 9.184, 19.813], [1.948, 4.96, 19.776], [-1.103, 6.36, 19.8], [-6.445, 6.462, 19.82], [-9.415, 7.9, 19.777], [-0.36, 3.644, 19.768], [-3.383, 5.015, 19.814], [-8.92, 4.745, 19.72], [-11.863, 6.157, 19.737], [-2.809, 1.87, 19.752], [-5.897, 3.279, 19.834], [-8.18, 6.558, 21.607], [0.875, 2.305, 21.597], [-2.119, 3.706, 21.607], [-5.151, 5.121, 21.61], [-5.853, 7.892, 21.615], [-8.86, 9.31, 21.606], [0.177, 5.059, 21.607], [-2.849, 6.469, 21.613], [-7.442, 3.964, 21.587], [-10.427, 5.373, 21.581], [-1.368, 1.11, 21.602], [-4.382, 2.521, 21.602], [-4.109, 7.783, 23.428], [-7.112, 9.213, 23.414], [1.922, 4.963, 23.424], [-1.096, 6.37, 23.428], [-6.409, 6.439, 23.4], [-9.424, 7.885, 23.413], [-0.381, 3.627, 23.431], [-3.395, 5.011, 23.419], [-8.884, 4.728, 23.41], [-11.864, 6.143, 23.438], [-2.845, 1.888, 23.43], [-5.858, 3.296, 23.402], [-8.165, 6.557, 25.176], [0.882, 2.316, 25.247], [-2.139, 3.722, 25.265], [-5.163, 5.12, 25.221], [-5.879, 7.859, 25.218], [-8.84, 9.322, 25.224], [0.17, 5.06, 25.254], [-2.865, 6.435, 25.237], [-7.405, 3.94, 25.203], [-10.384, 5.359, 25.27], [-1.379, 1.133, 25.243], [-4.417, 2.536, 25.258]]}}], "notes_on_the_results": {"notes": ["the search could add or remove atoms at the chemical potentials given, as if from a reservoir, and the interface energy includes what that gained; had the two crystals been their only source, with pure elements left over or the alloy's proportions shifted, the same cells would give 1.64 J/m², or less if those elements reacted in turn"]}, "run_times": ["structure search with the learned potential PET-MAD, 2 runs (106 to 213 atoms): 409 to 623 s each on 16 vCPUs (Intel Xeon).", "r²SCAN relaxation in our DFT code, 2 runs (106 to 213 atoms): 82 to 717 s each on 16 vCPUs (AMD EPYC).", "r²SCAN single point in our DFT code (106 atoms): 311 s on 16 vCPUs (AMD EPYC).", "r²SCAN single point in our DFT code (213 atoms): 174 s on 60 vCPUs (Intel Xeon)."]}